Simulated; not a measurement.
{"step": "Si–Si + NH₃ → Si–NH₂ + H–Si", "site": "one of the stack's own Si–Si bonds", "place": "1.9 Å into the Si from interface 1, Si(001) under SiO₂", "stack": "SiO₂ on Si(001) (model 2)", "series": ["the reactions of one bond (at Si5–Si120, one of the stack's own Si–Si bonds) in a stack of SiO₂ on Si(001) (model 2), by the reagent"], "model": "The clean cell has 257 atoms and is 12.2 × 12.2 Å in the plane. It repeats 18 Å of Si and 12 Å of amorphous SiO₂, with no vacuum. In the plane the Si has r²SCAN's lattice constant (a = 5.444 Å). The film is one small, fully bonded network of about 2.2 g/cm³, which stands in for the glass. The channel's atoms with one, two and three bonds to O number 5, 4 and 3 at interface 1, and 3, 4 and 5 at interface 2. The cell is one of 48 networks that were annealed by switching bonds under a model of springs, with six H atoms on chosen sorts of site. The learned potential PET-MAD relaxed the lowest, and r²SCAN chose among eight for a low energy, a clean gap, a small field in the channel and a usual density. The cell was aged until 47 anneals and pushes with PET-MAD proposed nothing that r²SCAN put 0.01 eV lower. r²SCAN then relaxed its atoms and its period. A real interface has many local structures, and this is only one.", "method": "Plane-wave PAW DFT in our DFT code, with waves that fade out about a cutoff of 510 eV and end at 561, the one k-point (¼, ¼, ¼) and 0.01 eV of Gaussian smearing. A model of springs sketched routes for this step, with its possible partners and the sides from which they meet. PET-MAD and another learned potential followed those, and proposed 4 routes. The meta-GGA r²SCAN took a single point at each one's top, and relaxed the ends of each, with all atoms free in a fixed lattice. It ran a climbing-image nudged elastic band of five inner images on 3 of them, and the one with about the lowest top is given, with a preference for the named bonds and for low ends. The screened hybrid HSE06 then relaxed that route's ends and band again. The values in the double range-separated hybrid HISS are single points on HSE06's structures. The values in r²SCAN+rVV10 and the GGA RPBE are single points on r²SCAN's structures. The periodic images of each stage's fitted dipole are removed by this study's own model of layered dielectrics. Every functional's start, top and end were solved with a search for lower electronic states. This is one step at one site of one model, and another mechanism can be lower. The energies have no vibrations, tunnelling or temperature.", "known_errors": "Against 10 measured activation energies of H₂'s reaction with dangling bonds and of the H's loss, with zero-point terms, HSE06 was 0.35 eV off on average (16% of their size). That missed our marks, but beat predicting no change between like cases. The others' mean misses were: HISS 0.36 eV (17%), r²SCAN 0.39 eV (18%). At the Si and Ge of a channel, its barriers counted from H₂ in the gas were on average 0.33 eV too low (21%), and its energies to free an H atom 0.48 eV too high (18%). Some of the measured barriers count from H₂ dissolved in the oxide, which could move that first error by 0.1 eV (6%) either way. Those are all in Si, SiGe, SiC or SiO₂, and no other material's, passivant's or step's energy was checked. In 162 cases drawn at random, a wider search from another seed found a top over 0.1 eV lower in r²SCAN for 11, by up to 1.05 eV (65% of its barrier). In 124 cases, VASP's r²SCAN barrier on the same structures differed by 0.01 eV on average (0.9%).", "notes": ["In HSE06 and r²SCAN the program warned that an end may lie above its minimum, which would make the barrier from it too low.", "In HSE06 the path passes a well of at least 0.35 eV, so it is more than one step, and only one of its tops was climbed.", "In HSE06 the path dips at least 0.35 eV under its start on that side of the top, so the barrier from that dip is higher.", "In r²SCAN the path passes a well of at least 0.32 eV, so it is more than one step, and only one of its tops was climbed.", "In r²SCAN the path dips at least 0.32 eV under its start on that side of the top, so the barrier from that dip is higher."], "conventions": "The reaction energy is the end's less the start's. Each is this route's own local minimum, with the reactants or the products side by side, and their lowest form can lie well under it. Atoms keep their numbers in the clean stack, but for added ones and the site's own H, which follow those, and z runs across the layers. Each near atom is given in one periodic image, so a bond may cross the cell's edge. An IAO charge is an atom's charge in our DFT code's intrinsic atomic orbitals.", "bonds_in_HSE06": {"broken": ["Si5–Si120", "N258–H261"], "formed": ["Si5–H261", "Si120–N258"]}, "barrier_eV": {"HSE06": 1.88, "HISS": 1.94, "r²SCAN": 1.89, "r²SCAN+rVV10": 1.91, "RPBE": 1.94}, "reverse_barrier_eV": {"HSE06": 2.0, "HISS": 2.17, "r²SCAN": 1.96, "r²SCAN+rVV10": 1.94, "RPBE": 1.8}, "reaction_energy_eV": {"HSE06": -0.12, "HISS": -0.23, "r²SCAN": -0.06, "r²SCAN+rVV10": -0.03, "RPBE": 0.13}, "eV over the neutral site alone and NH₃ in the gas": {"start": {"HSE06": 0.29, "HISS": 0.31, "r²SCAN": 0.07, "r²SCAN+rVV10": -0.2, "RPBE": 0.75}, "top": {"HSE06": 2.18, "HISS": 2.25, "r²SCAN": 1.96, "r²SCAN+rVV10": 1.71, "RPBE": 2.68}, "end": {"HSE06": 0.17, "HISS": 0.08, "r²SCAN": 0.0, "r²SCAN+rVV10": -0.23, "RPBE": 0.88}}, "agreement_of_the_functionals": {"spread_of_the_barrier": "0.06 eV, or 3% of HSE06's barrier", "all_give_the_reaction_energy_one_sign": false}, "paths": {"HSE06": {"distance_along_it_angstrom": [0.0, 2.55, 3.04, 6.2, 9.44, 11.47, 13.55], "uncorrected_energy_eV": [0.0, -0.35, -0.32, 0.23, 1.88, 0.15, -0.12], "lengths_angstrom": {"Si5–Si120": [2.41, 2.44, 2.44, 2.43, 3.17, 3.24, 2.87], "Si5–H261": [2.65, 3.11, 3.12, 3.08, 1.7, 1.5, 1.55], "Si120–N258": [3.1, 4.4, 4.3, 3.04, 1.82, 1.72, 1.8], "N258–H261": [1.01, 1.02, 1.02, 1.01, 1.29, 2.42, 2.28]}}, "r²SCAN": {"distance_along_it_angstrom": [0.0, 2.31, 4.91, 7.96, 10.08, 12.23, 14.17], "uncorrected_energy_eV": [0.0, -0.32, 0.26, -0.01, 1.89, 0.11, -0.07], "lengths_angstrom": {"Si5–Si120": [2.41, 2.44, 2.46, 2.42, 3.13, 3.21, 2.86], "Si5–H261": [2.65, 3.07, 2.89, 2.72, 1.7, 1.5, 1.55], "Si120–N258": [3.11, 4.34, 3.69, 2.19, 1.83, 1.72, 1.81], "N258–H261": [1.01, 1.02, 1.01, 1.02, 1.29, 2.42, 2.27]}}}, "hydrogen's_vibrations_in_r²SCAN": {"moving_atoms_with_all_others_held": ["H261"], "harmonic_modes_per_cm": {"start": [975, 1217, 3395], "top": ["1254i", 1279, 1442], "end": [545, 1184, 1773]}, "zero_point_energy_to_add_eV": {"barrier": {"H": -0.178, "D": -0.126}, "reverse_barrier": {"H": -0.048, "D": -0.034}, "reaction_energy": {"H": -0.129, "D": -0.091}}}, "rates": {"about": "Estimates as (kT/h) exp(−barrier/kT), with any zero-point term above, and with no entropy or tunnelling. They are for atoms that already lie as at that end, so the supply of a reactant isn't in them. A barrier under 0.15 eV has none, nor has a path with no top between its ends, or an end that is held or that lies over a dip. The isotope ratio is from the harmonic partition functions of the modes above. An error of 0.1 eV is a factor of 18 at 125 °C, and of 6 at 400 °C.", "reverse at 125 °C": {"log10_per_second": {"HSE06": -11.8, "HISS": -13.9, "r²SCAN": -11.3, "r²SCAN+rVV10": -11.0, "RPBE": -9.3}, "spread_in_decades": 4.6, "rate_over_that_with_D_for_every_moving_H": 1.7}, "reverse at 400 °C": {"log10_per_second": {"HSE06": -1.5, "HISS": -2.7, "r²SCAN": -1.2, "r²SCAN+rVV10": -1.0, "RPBE": 0.0}, "spread_in_decades": 2.7, "rate_over_that_with_D_for_every_moving_H": 1.5}}, "electrons_in_HSE06": {"gap of Si, eV": 1.13, "start": {"iao_charges": {"N258": -0.73, "H259": 0.33, "H260": 0.33, "H261": 0.31, "Si5": 1.11, "Si120": 0.46}}, "top": {"iao_charges": {"N258": -0.8, "H259": 0.31, "H260": 0.32, "H261": 0.12, "Si5": 0.83, "Si120": 0.85}, "localised orbitals over the valence edge of Si": [{"eV": -0.17, "spin": "both", "filling": 1.0, "largest_shares": {"H261": 0.14, "Si5": 0.13, "Si111": 0.08, "N258": 0.08}}]}, "end": {"iao_charges": {"N258": -0.84, "H259": 0.32, "H260": 0.31, "H261": -0.22, "Si5": 1.27, "Si120": 0.87}}}, "ends_in_HSE06": {"start": [{"atom": "N258", "bonds_angstrom": {"H261": 1.014, "H260": 1.015, "H259": 1.017, "Si5": 2.052}, "bond_angles_degrees": [105.5, 106.4, 107.1, 107.2, 114.3, 115.7]}, {"atom": "H259", "bonds_angstrom": {"N258": 1.017}}, {"atom": "H260", "bonds_angstrom": {"N258": 1.015}}, {"atom": "H261", "bonds_angstrom": {"N258": 1.014}}, {"atom": "Si5", "bonds_angstrom": {"O226": 1.629, "O238": 1.648, "N258": 2.052, "Si120": 2.407}, "bond_angles_degrees": [84.1, 87.4, 87.8, 109.3, 119.2, 130.4]}, {"atom": "Si120", "bonds_angstrom": {"O256": 1.703, "Si109": 2.359, "Si107": 2.37, "Si5": 2.407}, "bond_angles_degrees": [93.4, 108.1, 109.8, 111.8, 114.4, 118.6]}], "end": [{"atom": "N258", "bonds_angstrom": {"H260": 1.016, "H259": 1.019, "Si120": 1.804, "Si5": 1.953}, "bond_angles_degrees": [99.6, 105.2, 108.7, 113.3, 114.1, 115.9]}, {"atom": "H259", "bonds_angstrom": {"N258": 1.019}}, {"atom": "H260", "bonds_angstrom": {"N258": 1.016}}, {"atom": "H261", "bonds_angstrom": {"Si5": 1.547}}, {"atom": "Si5", "bonds_angstrom": {"H261": 1.547, "O226": 1.631, "O238": 1.644, "N258": 1.953, "Si111": 2.394}}, {"atom": "Si120", "bonds_angstrom": {"O256": 1.663, "N258": 1.804, "Si109": 2.356, "Si107": 2.407}, "bond_angles_degrees": [96.0, 98.8, 107.0, 110.2, 117.6, 127.6]}]}, "near_atoms_in_HSE06_angstrom": {"start": {"H261": [-0.65, -1.32, 1.15], "N258": [-0.45, -0.4, 1.52], "Si5": [0.69, 0.81, 0.32], "H260": [-1.33, 0.01, 1.8], "Si120": [-1.17, 0.88, -1.21], "H259": [0.1, -0.54, 2.36], "O238": [1.85, -0.34, 0.54], "O226": [0.74, 1.87, 1.55], "Si109": [-0.27, -0.8, -2.6], "Si119": [0.42, -2.61, -1.25], "Si128": [2.32, -1.76, -0.16], "O256": [-2.7, 0.41, -0.65], "O215": [-1.77, 1.82, 2.53], "Si153": [-0.3, 2.54, 2.56], "O183": [-1.53, -3.04, 1.61], "Si166": [-1.23, -3.7, 0.09], "Si111": [2.61, 2.05, -1.01], "Si107": [-1.41, 2.94, -2.37], "Si91": [1.58, -0.16, -3.93], "Si102": [3.39, 0.54, -2.66], "Si133": [-3.35, 2.27, 2.33], "O225": [0.44, 2.55, 3.98], "Si98": [-2.04, -1.4, -3.97], "Si161": [-1.69, -3.08, 3.23], "Si115": [-4.22, -0.03, -1.27], "O191": [2.09, -3.24, 2.69], "O247": [-2.33, -1.74, 3.89], "O234": [-4.27, 0.92, 2.43], "O207": [1.14, 0.23, 4.77], "Si100": [0.44, 3.5, -3.74], "O189": [-0.22, -3.29, 3.86], "Si101": [2.23, 4.07, -2.28], "Si96": [-3.2, 2.37, -3.84]}, "top, those over 0.1 Å from the start": {"H261": [0.0, 0.0, 0.0], "N258": [-1.2, -0.13, 0.44], "Si5": [1.39, 0.97, 0.12], "H260": [-1.23, 0.43, 1.29], "Si120": [-1.51, 0.72, -1.13], "H259": [-1.79, -0.94, 0.59], "O238": [2.25, -0.3, 0.76], "O226": [0.87, 1.74, 1.47], "Si109": [-0.35, -0.77, -2.54], "Si119": [0.45, -2.52, -1.18], "Si128": [2.39, -1.74, -0.05], "O256": [-3.15, 0.59, -0.94], "O215": [-1.62, 1.81, 2.45], "Si153": [-0.13, 2.49, 2.46], "O183": [-1.51, -2.9, 1.58], "Si111": [2.95, 2.22, -1.09], "Si107": [-1.43, 2.9, -2.23], "Si91": [1.5, -0.12, -3.89], "Si133": [-3.2, 2.28, 2.33], "O225": [0.58, 2.56, 3.89], "Si115": [-4.55, -0.07, -1.48], "O191": [2.22, -3.27, 2.75], "O234": [-4.15, 0.95, 2.45], "O189": [-0.16, -3.36, 3.8]}, "end, those over 0.1 Å from the start": {"H261": [0.53, 1.25, -1.36], "N258": [-0.65, 0.26, 0.32], "Si5": [1.1, 1.08, 0.07], "H260": [-0.63, -0.75, 0.38], "Si120": [-1.43, 0.72, -1.25], "H259": [-1.18, 0.57, 1.14], "O226": [0.75, 2.17, 1.24], "O256": [-2.98, 0.38, -0.77], "O215": [-1.65, 1.73, 2.41], "Si153": [-0.23, 2.56, 2.44], "O183": [-1.41, -2.79, 1.55], "Si166": [-1.21, -3.6, 0.1], "Si111": [2.94, 2.18, -0.99], "Si107": [-1.46, 2.89, -2.28], "Si133": [-3.22, 2.26, 2.33], "O225": [0.59, 2.47, 3.8], "Si161": [-1.63, -2.96, 3.15], "Si115": [-4.44, -0.1, -1.4]}}, "other_routes_in_r²SCAN": ["Its top lies 0.00 eV over the given one's, and in it Si5–N258 also forms and Si120–N258 doesn't change as named.", "Its top lies 0.14 eV over the given one's."], "run_times": ["r²SCAN relaxation in our DFT code (257 atoms): 65 s on 16 vCPUs (AMD EPYC).", "r²SCAN single point with a search for lower states in our DFT code, 4 runs (257 to 261 atoms): 113 to 402 s each on 16 vCPUs (AMD EPYC, Intel Xeon).", "sketches of the reaction's routes from a model of springs: 3 s on 2 vCPUs (AMD EPYC).", "searches for saddles and their ends with a learned potential, and not DFT (261 atoms): 54 s on one shared H100.", "r²SCAN single point in our DFT code, 4 runs (261 atoms): 33 to 145 s each on 16 vCPUs (AMD EPYC, Intel Xeon).", "r²SCAN relaxation of a reaction's end in our DFT code, 10 runs (261 atoms): 92 to 188 s each on 16 vCPUs (AMD EPYC, AMD EPYC 9755, Intel Xeon, Intel Xeon Platinum 8488C).", "search of the reaction's routes with the learned potential PET-MAD (261 atoms): 982 s on 16 vCPUs (AMD EPYC).", "r²SCAN elastic band in our DFT code, 2 runs (261 atoms): 912 to 1,224 s each on 16 vCPUs (AMD EPYC).", "r²SCAN elastic band in our DFT code (261 atoms): 73 s on one H100.", "HSE06 relaxation in our DFT code (257 atoms): 22 s on one H200.", "HSE06 single point with a search for lower states in our DFT code (257 atoms): 37 s on one H200.", "HSE06 relaxation of a reaction's end in our DFT code, 2 runs (261 atoms): 325 to 326 s each on 16 vCPUs (AMD EPYC).", "HSE06 elastic band in our DFT code (261 atoms): 3,551 s on 32 vCPUs (Intel Xeon).", "HSE06 single point with a search for lower states in our DFT code, 3 runs (261 atoms): 34 to 35 s each on one H100.", "HISS single point with a search for lower states in our DFT code, 3 runs (261 atoms): 50 to 51 s each on one H100.", "HISS single point with a search for lower states in our DFT code (257 atoms): 46 s on one H200.", "RPBE single point with a search for lower states in our DFT code, 4 runs (257 to 261 atoms): 91 to 132 s each on 16 vCPUs (AMD EPYC, Intel Xeon).", "r²SCAN+rVV10 single point with a search for lower states in our DFT code, 4 runs (257 to 261 atoms): 126 to 240 s each on 16 vCPUs (AMD EPYC, Intel Xeon).", "r²SCAN displacements of hydrogen in our DFT code, 3 runs (261 atoms): 154 to 254 s each on 16 vCPUs (AMD EPYC, Intel Xeon 6975P-C)."]}